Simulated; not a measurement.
{"material": "amorphous SiO₂/largely crystalline HfO₂ with an oxide layer of 50% B and 50% Sr", "family": "dipole layers between amorphous silica and largely crystalline hafnia", "design": {"dopant": "B", "codopant": "Sr", "share": 50}, "added_cations_1e14_per_cm2": {"B": 3.63, "Sr": 3.63}, "method": "Learned potentials made this structure. NEP89 quenched the two films, and PET-MAD relaxed them, and then, with every mass set to 25 u, melted the middle of the stack at 5000 K, held it at 3200 K for 4.5 ps, cooled it to 1400 K in 9 ps and then to 100 K, and relaxed it. r²SCAN at 500 eV (PAW, Γ point, dipole correction) then relaxed it for up to 12 steps, towards 0.12 eV/Å. Atoms tagged 0 stayed where the potentials put them, and those tagged 2 moved as one body. The undoped stacks' and crystalline oxides' values were calculated beforehand in the DFT code, with the same PAW files. A threshold shift is the vacuum step of a blank, which is the same stack with a layer of HfO₂, less this stack's.", "check_against_measurements": "This method missed its check: for six elements, differences between mean shifts were 0.32 V off, where 0.25 was allowed and predicting no change gives 0.44. That supports a large change's direction, and not its size. The other quantities are unchecked. No measured shift was compared for B. Measured with Sr alone, in other stacks: the most negative of five caps of unknown dose (Kirsch et al., Applied Physics Letters, 2008), whose shifts were 0.25 to 0.6 V in size (Sivasubramani et al., VLSI Symposium 2007).", "limits": "There is no silicon channel, gate metal or fixed charge, and the layer was put at the interface by hand. The potentials have no explicit long-range electrostatics. PET-MAD's energies favour large dipoles more than r²SCAN's do, so it probably exaggerates differences between layers. The slab's free faces can set its gap. The melt's height is fixed by an assumed volume for each oxide, which the added thickness mostly repeats.", "note": "This is one small glass. Its step scatters from glass to glass by 0.6 to 1.2 V, depending on the layer, so only the mean of many is a prediction. A state's shares are as the DFT code divides it among the atoms, and another division would give other shares.", "zero_of_the_shifts": "The blank only adds HfO₂ to HfO₂, which should shift nothing, yet its vacuum step lies 0.26 ± 0.05 V from that of the stack with no layer, for an unknown cause. So the zero of these shifts is unsure by about that much, and those from the blank were mostly more negative than the measured ones.", "threshold_shift_of_all_cells_V": {"mean": -0.779, "standard_error": 0.09, "cells": 127, "mean_from_the_stack_with_no_layer": -0.516}, "r2SCAN": {"vacuum_step_hafnia_less_silica_eV": -2.206, "slab_gap_eV": 3.186, "highest_filled_state_shares": {"O": 0.96, "Si": 0.02, "Hf": 0.0, "Sr": 0.02, "B": 0.0}, "lowest_empty_state_shares": {"O": 0.4, "Si": 0.0, "Hf": 0.6, "Sr": 0.0, "B": 0.0}, "threshold_shift_V": 0.526, "largest_force_left_eV_per_angstrom": 0.12, "dopants": {"B": {"effective_coordination_number": 2.87, "oxygen_bond_angstrom": 1.369, "share_of_its_oxygens_on_Si": 0.33, "share_of_its_oxygens_on_Hf": 0.5}, "Sr": {"effective_coordination_number": 4.51, "oxygen_bond_angstrom": 2.522, "share_of_its_oxygens_on_Si": 0.6, "share_of_its_oxygens_on_Hf": 0.33}}, "Si_O_Si_bridges": 41, "oxygens_on_one_Si": 14, "O_O_bonds": 0}, "structure_from_the_learned_potentials": {"cell_angstrom": [10.5, 10.5, 29.0], "elements": "O O Si O O Si O Si Si O O O Si O O O O O O O O O O Si O O O O O Si Si O Si Si O O O O Si O O O O Si Si O Si Si Si O O Si Si O Si O O O Si O O O Si O Si O O Si O O O Si O O Hf O O O Hf O Hf O O O O O O Hf O O Hf O O O O O Hf O Hf O Hf O Hf O Hf Hf O Hf Hf Hf O Hf O O Hf O O Hf O Hf O Hf O O O O O O O O Hf Hf O Hf O O O O Hf O Hf O O O O Sr O O O Sr O B O B O O Sr B Sr O O B", "tags": "101110010000011110111100011001100101111000100010100000101101001000011010121221211211122112111121122211222212222121212122112212211112111222211212111111111111111111", "positions_angstrom": [[6.675, 6.832, 11.086], [4.267, 9.809, 8.783], [2.793, 1.188, 11.96], [2.21, 4.022, 13.928], [2.804, 10.28, 12.815], [1.011, 0.326, 6.736], [6.202, 9.382, 6.862], [8.421, 2.985, 13.334], [4.406, 6.244, 7.204], [1.91, 1.123, 5.634], [3.037, 5.492, 7.595], [6.726, 3.792, 5.175], [10.164, 8.204, 6.623], [1.105, 6.478, 9.927], [6.594, 1.279, 10.738], [4.138, 1.97, 12.292], [8.263, 3.118, 11.67], [7.624, 4.59, 7.593], [2.49, 8.634, 10.138], [10.045, 3.332, 13.584], [1.457, 2.01, 12.372], [2.633, 0.752, 10.377], [8.337, 10.475, 7.853], [10.288, 6.881, 9.164], [7.386, 8.302, 8.901], [2.085, 4.066, 9.4], [8.051, 9.037, 11.4], [5.408, 3.419, 7.456], [9.9, 5.67, 8.158], [3.076, 7.718, 11.345], [5.795, 7.335, 12.385], [10.489, 1.35, 7.441], [3.357, 1.663, 6.161], [1.876, 5.214, 10.531], [8.288, 2.269, 6.521], [1.048, 4.546, 11.722], [3.673, 4.326, 16.27], [1.14, 3.52, 16.129], [7.78, 7.806, 10.375], [9.252, 4.658, 5.671], [2.946, 2.609, 7.442], [0.332, 9.541, 6.01], [5.355, 6.173, 13.357], [2.288, 4.052, 7.77], [7.985, 3.82, 6.202], [8.599, 2.178, 9.157], [7.548, 2.456, 10.372], [4.647, 9.438, 7.242], [2.764, 10.029, 9.339], [0.233, 6.815, 5.988], [1.908, 10.267, 7.96], [6.268, 4.406, 8.446], [8.918, 1.454, 7.759], [4.84, 5.424, 5.838], [1.174, 2.116, 16.906], [10.433, 8.205, 8.237], [2.17, 7.982, 12.671], [6.548, 3.782, 9.895], [7.622, 9.087, 7.516], [9.143, 6.967, 10.273], [4.16, 0.255, 6.388], [5.475, 5.844, 8.413], [1.016, 3.461, 12.932], [4.175, 7.852, 6.994], [10.364, 5.351, 6.626], [8.543, 8.26, 6.463], [1.026, 4.237, 6.769], [2.272, 4.535, 15.468], [1.805, 9.181, 14.666], [4.233, 2.712, 5.244], [3.193, 6.074, 11.067], [5.255, 3.833, 5.86], [8.149, 4.313, 20.062], [6.722, 0.726, 23.765], [6.926, 2.552, 19.692], [6.726, 4.226, 23.775], [1.471, 0.724, 23.766], [8.173, 0.858, 20.121], [2.767, 9.466, 23.397], [2.164, 8.674, 17.798], [6.96, 5.945, 19.539], [9.492, 2.474, 22.006], [5.629, 0.79, 20.016], [10.026, 7.978, 16.488], [5.427, 2.513, 18.13], [9.164, 7.726, 23.818], [6.77, 5.972, 21.813], [4.485, 4.368, 18.094], [5.605, 4.258, 20.099], [6.767, 9.476, 21.808], [1.822, 5.895, 19.748], [0.462, 0.796, 20.184], [5.369, 7.42, 20.067], [7.956, 7.842, 19.548], [6.772, 2.482, 21.811], [0.424, 4.285, 20.238], [9.602, 4.266, 18.684], [1.519, 5.97, 21.813], [2.769, 2.47, 23.399], [6.723, 7.727, 23.767], [7.033, 9.702, 19.563], [8.423, 2.641, 18.21], [8.019, 9.472, 23.392], [4.239, 9.468, 22.006], [0.105, 0.724, 22.292], [8.02, 2.472, 23.396], [8.524, 5.856, 18.06], [8.02, 5.973, 23.398], [2.768, 5.968, 23.401], [0.104, 7.723, 22.292], [3.912, 7.72, 23.824], [4.434, 0.76, 18.105], [3.917, 4.218, 23.825], [6.454, 8.526, 16.166], [5.353, 7.72, 22.296], [7.458, 4.138, 13.945], [4.242, 5.97, 22.013], [9.524, 0.848, 18.566], [1.471, 7.72, 23.768], [0.108, 4.223, 22.296], [0.547, 5.89, 18.214], [1.629, 9.371, 19.634], [9.164, 0.72, 23.817], [9.491, 9.474, 22.0], [10.32, 9.481, 18.702], [3.912, 0.715, 23.819], [1.522, 2.48, 21.812], [5.459, 9.407, 18.241], [0.494, 2.604, 18.378], [2.968, 0.516, 19.624], [1.444, 7.93, 16.117], [5.358, 4.222, 22.3], [2.861, 3.994, 19.397], [1.925, 2.266, 19.82], [5.007, 0.016, 16.306], [4.244, 2.472, 22.012], [1.518, 9.471, 21.81], [9.167, 4.221, 23.819], [5.353, 0.72, 22.294], [0.439, 7.56, 20.14], [9.692, 7.542, 18.416], [1.475, 4.223, 23.774], [3.678, 6.246, 18.751], [9.492, 5.973, 22.009], [2.992, 7.806, 20.222], [5.492, 4.033, 12.314], [7.974, 1.495, 13.799], [2.664, 1.719, 17.416], [7.994, 10.261, 17.862], [8.723, 10.202, 15.38], [9.089, 8.762, 13.586], [8.095, 8.704, 12.767], [6.036, 5.527, 17.793], [5.697, 9.402, 16.782], [4.587, 8.227, 11.729], [6.764, 8.363, 13.24], [5.944, 0.332, 12.694], [4.086, 7.236, 19.624], [6.886, 6.227, 15.351], [0.091, 0.974, 16.592], [1.881, 6.089, 15.596], [2.222, 9.171, 13.378]]}, "structure_after_r2SCAN": {"cell_angstrom": [10.5, 10.5, 29.0], "elements": "O O Si O O Si O Si Si O O O Si O O O O O O O O O O Si O O O O O Si Si O Si Si O O O O Si O O O O Si Si O Si Si Si O O Si Si O Si O O O Si O O O Si O Si O O Si O O O Si O O Hf O O O Hf O Hf O O O O O O Hf O O Hf O O O O O Hf O Hf O Hf O Hf O Hf Hf O Hf Hf Hf O Hf O O Hf O O Hf O Hf O Hf O O O O O O O O Hf Hf O Hf O O O O Hf O Hf O O O O Sr O O O Sr O B O B O O Sr B Sr O O B", "tags": "101110010000011110111100011001100101111000100010100000101101001000011010121221211211122112111121122211222212222121212122112212211112111222211212111111111111111111", "positions_angstrom": [[6.656, 6.849, 11.067], [4.267, 9.809, 8.783], [2.721, 1.18, 11.929], [2.089, 3.947, 13.868], [2.743, 10.284, 12.799], [1.011, 0.326, 6.736], [6.202, 9.382, 6.862], [8.332, 2.934, 13.323], [4.406, 6.244, 7.204], [1.91, 1.123, 5.634], [3.037, 5.492, 7.595], [6.726, 3.792, 5.175], [10.164, 8.204, 6.623], [1.103, 6.48, 9.926], [6.549, 1.271, 10.696], [4.054, 1.972, 12.283], [8.195, 3.094, 11.667], [7.624, 4.59, 7.593], [2.491, 8.608, 10.114], [9.956, 3.267, 13.555], [1.352, 1.976, 12.281], [2.614, 0.729, 10.356], [8.337, 10.475, 7.853], [10.288, 6.881, 9.164], [7.386, 8.302, 8.901], [2.077, 4.061, 9.4], [8.061, 9.034, 11.371], [5.408, 3.419, 7.456], [9.9, 5.67, 8.158], [3.031, 7.697, 11.34], [5.776, 7.332, 12.367], [10.489, 1.35, 7.441], [3.357, 1.663, 6.161], [1.836, 5.198, 10.53], [8.288, 2.269, 6.521], [0.941, 4.526, 11.678], [3.48, 4.264, 16.199], [0.947, 3.479, 16.059], [7.782, 7.799, 10.359], [9.252, 4.658, 5.671], [2.946, 2.609, 7.442], [0.332, 9.541, 6.01], [5.365, 6.155, 13.331], [2.288, 4.052, 7.77], [7.985, 3.82, 6.202], [8.599, 2.178, 9.157], [7.514, 2.443, 10.345], [4.647, 9.438, 7.242], [2.758, 10.008, 9.324], [0.233, 6.815, 5.988], [1.908, 10.267, 7.96], [6.268, 4.406, 8.446], [8.918, 1.454, 7.759], [4.84, 5.424, 5.838], [0.969, 2.047, 16.79], [10.433, 8.205, 8.237], [2.09, 7.988, 12.639], [6.529, 3.775, 9.89], [7.622, 9.087, 7.516], [9.138, 6.952, 10.272], [4.16, 0.255, 6.388], [5.475, 5.844, 8.413], [0.902, 3.414, 12.857], [4.175, 7.852, 6.994], [10.364, 5.351, 6.626], [8.543, 8.26, 6.463], [1.026, 4.237, 6.769], [2.089, 4.478, 15.394], [1.7, 9.189, 14.622], [4.233, 2.712, 5.244], [3.147, 6.046, 11.105], [5.255, 3.833, 5.86], [7.982, 4.219, 19.945], [6.571, 0.64, 23.651], [6.751, 2.461, 19.567], [6.574, 4.139, 23.661], [1.32, 0.638, 23.652], [7.988, 0.764, 20.003], [2.615, 9.38, 23.283], [1.991, 8.57, 17.687], [6.793, 5.863, 19.428], [9.341, 2.387, 21.892], [5.447, 0.707, 19.904], [9.846, 7.912, 16.401], [5.25, 2.422, 18.015], [9.012, 7.639, 23.704], [6.619, 5.886, 21.7], [4.317, 4.28, 17.998], [5.438, 4.171, 19.99], [6.616, 9.389, 21.694], [1.648, 5.808, 19.629], [0.281, 0.738, 20.074], [5.206, 7.344, 19.958], [7.788, 7.757, 19.469], [6.62, 2.396, 21.698], [0.252, 4.194, 20.117], [9.418, 4.181, 18.563], [1.368, 5.884, 21.7], [2.618, 2.383, 23.285], [6.572, 7.64, 23.653], [6.838, 9.599, 19.451], [8.231, 2.551, 18.093], [7.867, 9.386, 23.278], [4.088, 9.382, 21.892], [-0.046, 0.637, 22.178], [7.868, 2.385, 23.282], [8.345, 5.787, 17.962], [7.868, 5.886, 23.285], [2.616, 5.881, 23.287], [-0.047, 7.636, 22.179], [3.761, 7.633, 23.71], [4.24, 0.682, 17.979], [3.766, 4.132, 23.712], [6.274, 8.466, 16.044], [5.202, 7.634, 22.182], [7.392, 4.085, 13.961], [4.09, 5.884, 21.899], [9.342, 0.752, 18.465], [1.319, 7.633, 23.655], [-0.044, 4.137, 22.182], [0.367, 5.815, 18.114], [1.483, 9.286, 19.519], [9.012, 0.634, 23.703], [9.339, 9.388, 21.886], [10.173, 9.404, 18.621], [3.76, 0.628, 23.705], [1.37, 2.393, 21.698], [5.277, 9.337, 18.117], [0.304, 2.523, 18.266], [2.792, 0.433, 19.508], [1.255, 7.876, 15.99], [5.207, 4.136, 22.186], [2.686, 3.905, 19.286], [1.739, 2.184, 19.696], [4.787, -0.073, 16.182], [4.092, 2.386, 21.898], [1.366, 9.384, 21.696], [9.015, 4.134, 23.705], [5.201, 0.634, 22.18], [0.273, 7.475, 20.036], [9.52, 7.476, 18.321], [1.323, 4.136, 23.66], [3.52, 6.151, 18.662], [9.34, 5.886, 21.896], [2.829, 7.732, 20.112], [5.455, 3.995, 12.29], [7.85, 1.447, 13.757], [2.455, 1.631, 17.309], [7.838, 10.114, 17.773], [8.502, 10.123, 15.304], [9.085, 8.692, 13.553], [8.094, 8.683, 12.728], [5.863, 5.44, 17.699], [5.497, 9.325, 16.656], [4.536, 8.204, 11.752], [6.743, 8.387, 13.191], [5.815, 0.278, 12.598], [3.919, 7.154, 19.518], [6.845, 6.162, 15.317], [-0.122, 0.912, 16.481], [1.693, 6.033, 15.494], [2.143, 9.179, 13.34]]}, "run_times": ["melt and quench of 2 cells with the learned potential PET-MAD, 64 runs (162 atoms): 2,868 to 6,389 s each on 4 vCPUs (AMD EPYC).", "r²SCAN relaxation, 128 runs (162 atoms): 114 to 1,656 s each on 16 vCPUs (AMD EPYC, Intel Xeon).", "HSE06 single point, 4 runs (162 atoms): 556 to 766 s each on 16 vCPUs (AMD EPYC, Intel Xeon)."]}